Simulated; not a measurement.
{"formula": "ScPt4Zn3", "space_group": "I4/mmm", "property": "electric field gradients and quadrupole couplings", "method": {"name": "r²SCAN", "program": "dft", "known_error": "These runs use's own PAW data, which differ from the ground state's."}, "notes": ["The gradients are for atoms at rest. Vzz is the tensor's principal value of largest size. A coupling is the size of eQVzz/h, for the isotope's tabulated quadrupole moment Q (Stone, IAEA, INDC(NDS)-0833, 2021). A site's number counts its element's sites in the structure's order.", "Spin–orbit coupling is left out, which can move the gradients at and beside Pt. In our tests it moved some heavy elements' by next to nothing, and Bi's in Bi₂Se₃ by over half.", "We haven't compared a gradient at Pt with measurement, so the known error doesn't cover it."], "caution": "Some of these results are doubtful; see the notes after them.", "values": {"sites": {"Sc": {"Vzz_1e21_V_per_m2": -2.42, "asymmetry": 0.0, "isotope": "45Sc", "quadrupole_coupling_size_MHz": 12.9, "highest_NQR_line_MHz": 2.75}, "Pt": {"Vzz_1e21_V_per_m2": 16.8, "asymmetry": 0.06, "Vzz_axis": "along c"}, "Zn1": {"Vzz_1e21_V_per_m2": -2.22, "asymmetry": 0.0, "isotope": "67Zn", "quadrupole_coupling_size_MHz": 6.55, "highest_NQR_line_MHz": 1.97}, "Zn2": {"Vzz_1e21_V_per_m2": -1.9, "asymmetry": 0.0, "isotope": "67Zn", "quadrupole_coupling_size_MHz": 5.6, "highest_NQR_line_MHz": 1.68}}}, "structure": {"cell": {"a": 4.064, "c": 14.406}, "sites": [["Sc", "2a", 0, 0, 0], ["Pt", "8g", 0, 0.5, 0.1297], ["Zn", "2b", 0, 0, 0.5], ["Zn", "4e", 0, 0, 0.2521]], "relaxed_in": "r²SCAN", "starting_structure": "a guess, made by putting other elements into another crystal's structure, and relaxing or resizing it with learned potentials"}, "ground_state": {"method": "r²SCAN", "program": "dft", "energy_above_hull_meV_per_atom": 0, "magnetic_order": "none"}, "notes_on_the_results": {"notes": ["By Löwdin's projections in the DFT code, Pt's d orbitals hold 9.20 electrons, and dxy + dx²−y² − (dxz + dyz)/2 − dz² is −0.05, with z along the axis of Vzz. These counts move charge from anions to cations, so they compare only between sites with like neighbours, and to about 0.03 electron. A positive imbalance makes Vzz more positive, but uneven p orbitals, which aren't counted, often outweigh it.", "The gradient at Pt is what is left of large parts that cancel.", "At Sc, Zn1 and Zn2, a coarser mesh of k-points may change the gradient by up to a quarter, or by 0.04 × 10²¹ V/m² where it is small."]}, "run_times": {"this_property": ["r²SCAN single point with electric field gradients (8 atoms, 3,200 k-points): 66 s on 4 vCPUs (Intel Xeon).", "r²SCAN single point with electric field gradients on a coarser k-mesh as a check (8 atoms, 1,728 k-points): 51 s on 4 vCPUs (Intel Xeon).", "r²SCAN single point (8 atoms, 800 k-points): 26 s on 4 vCPUs (AMD EPYC).", "Together these used 9.5 vCPU-minutes."]}}